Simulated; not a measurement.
{"formula": "SrLaTcN4", "space_group": "P2_1/m", "property": "band gap", "method": {"name": "HSE06, without phonons or spin–orbit coupling, but for the values that name the coupling", "program": "dft", "known_error": "In our tests on 150 semiconductors to which it gave 1 to 4 eV, HSE06 missed the measured gap by 0.3 eV on average, and was up to about 1 eV too narrow in ionic ones."}, "notes": ["HSE06's band edges were sought on its k-mesh, at points where the ground state's bands lie at or near their edges, and where its own levels pointed to a narrower gap. So a place that symmetry doesn't fix is usually taken from those bands, and is only rough.", "Coordinates of k are in the reciprocal axes of the conventional cell."], "values": {"band_gap_eV": 2.85, "gap_type": "indirect, but nearly direct", "valence_top_at": "zone-boundary point k = (0.5, 0, 0)", "conduction_bottom_at": "near k = (0.19, 0, 0)", "least_direct_gap_eV": 2.87, "least_direct_gap_at": "near k = (0.24, 0, −0.03)", "band_gap_with_spin_orbit_eV": 2.85}, "structure": {"cell": {"a": 6.074, "b": 5.805, "c": 7.159, "beta": 107.26}, "sites": [["Sr", "2e", 0.2125, 0.25, 0.4284], ["La", "2e", 0.2838, 0.25, 0.9512], ["Tc", "2e", 0.7391, 0.25, 0.8042], ["N", "2e", 0.9142, 0.25, 0.0538], ["N", "2e", 0.9348, 0.25, 0.6574], ["N", "4f", 0.4514, 0.5052, 0.2359]], "relaxed_in": "r²SCAN", "starting_structure": "a calculated one from the Alexandria database"}, "ground_state": {"method": "r²SCAN", "program": "dft", "energy_above_hull_meV_per_atom": 0, "band_gap_eV": 2.18, "magnetic_order": "none"}, "notes_on_the_results": {"notes": ["Spin–orbit coupling doesn't change the gap in r²SCAN on this structure, and so is taken not to change HSE06's."]}, "run_times": {"this_property": ["HSE06 single point with band energies (14 atoms, 40 k-points, bands at 7 k-points): 13 s on 16 vCPUs (AMD EPYC).", "r²SCAN+SOC single point with band energies (14 atoms, 40 k-points, with a search for the band edges over many further k-points): 35 s on 16 vCPUs (Intel Xeon).", "Together these used 13 vCPU-minutes.", "Of these, the runs added for a study of the band edges with spin–orbit coupling (methods run: r²SCAN+SOC) used 9.3 vCPU-minutes.", "A calculation may also rest on runs that weren't added for it."]}}